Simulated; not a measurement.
{"formula": "Sr4Sb2N", "space_group": "I4/mmm", "property": "magnetocrystalline anisotropy and orbital moments", "method": {"name": "r²SCAN with spin–orbit coupling, in the projected form, by second variation, summed by tetrahedra", "program": "dft", "known_error": "On 20 ferromagnetic metals in our tests, given their measured structures and orders, it had the measured easy direction for 16 and the anisotropy constant within a factor of two for 10, but another order can reverse its sign. r²SCAN has no unique form for spins that can tilt. On 60 random magnets with small cells, in the DFT code but with smearing, older PAW data and coarser k-meshes, the spin–orbit part in its multicollinear form, which we trust less, differed from the projected form's by a median of 21%, and had the other sign for 6. In the projected form, second variation came within 10% of self-consistent runs for 56 of the 58 of those that had both."}, "notes": ["The anisotropy is for 0 K, and includes the dipolar energy. We haven't tested the orbital moments against measurements."], "caution": "The crystal's structure or ground state is in some doubt; see the notes after the results.", "values": {"anisotropy_constant_MJ_per_m3": 0.13, "anisotropy_energy_meV_per_magnetic_atom": 0.17, "easy_axis": "c", "direction_is_clear_of_the_k_point_error": false, "orbital_moments_μB": {"spins along c": {"N": -0.023}, "spins along a": {"N": -0.005}}}, "structure": {"cell": {"a": 5.039, "c": 17.026}, "sites": [["Sr", "4c", 0, 0.5, 0], ["Sr", "4e", 0, 0, 0.1642], ["Sb", "4e", 0, 0, 0.3616], ["N", "2a", 0, 0, 0]], "relaxed_in": "r²SCAN+rVV10", "starting_structure": "a calculated one from the Alexandria database"}, "ground_state": {"method": "r²SCAN+rVV10", "program": "dft", "energy_above_hull_meV_per_atom": 60, "magnetic_order": "ferromagnetic", "kind_of_order_is_decided_in_this_method": false}, "notes_on_the_results": {"notes": ["Spin–orbit coupling is added to the collinear state by second variation. In r²SCAN the spin moments within atomic spheres are N 0.37 μB.", "The easy axis comes out as c. Spins at right angles to it, along a, cost 0.171 meV per magnetic atom more, so K = 0.127 MJ/m³, to within about 0.066 from the k-points and how they are summed. K is too near its error, so which direction is easier isn't settled.", "In meV per magnetic atom, the energy along a less that along c is made of +0.154 from spin–orbit coupling in second variation with smearing, +0.018 from removing the smearing and +0.000 from the dipolar fields between the atoms (without a sample's shape). Half the change in each element's spin–orbit energy is Sr +0.200, Sb +0.303, N −0.005. That splits what two elements cause together equally between them, and would add up to the first part if second order were exact. Here the shares add up to +0.498, which is far from it, so they are at best a rough guide to which element causes the anisotropy.", "Orbital moments are means over a site's atoms, projected on orthogonalised (Löwdin) atomic orbitals, in second variation, and positive where parallel to the atom's spin.", "The dipolar part is summed over the spin density of the run without spin–orbit coupling. It leaves out each atom's field on itself, taking an atom to be all the points that lie nearest to it.", "In its projected form, r²SCAN sees the spin density only along the direction that is being tested, so a tilt of the spins away from that direction has no exchange field.", "By the DFT code's own check, second variation's spin–orbit part may be off even in sign, through terms of higher order in the coupling or too coarse a k-mesh.", "The finest k-mesh has 6,561 points. The directions' energies are summed on it by tetrahedra, which have no smearing but converge more slowly with the k-mesh. The density, the spin and orbital moments and the elements' shares have a Gaussian smearing of 0.1 eV. The PAW data and the cutoff, of 561 eV, are the defaults of the DFT code.", "The remaining notes are on the crystal's structure and ground state.", "The magnetic order is undecided, since the lowest states are too close to rank with confidence. DFT often gives a metal weak moments that the real one lacks, so this one's may not be real."]}, "run_times": {"this_property": ["r²SCAN single point (7 atoms, 243 k-points, spin-polarised): 21 s on 4 vCPUs (Intel Xeon).", "NumPy and SciPy, dipolar sum over the spin density: 5 s on 4 vCPUs (Intel Xeon).", "r²SCAN single point with force-theorem magnetic anisotropy, continued from the converged state, 2 runs (7 atoms, 243 k-points, spin-polarised): 2.4 min (1,944-point k-mesh for the non-self-consistent bands) and 5.1 min (6,561-point k-mesh for the non-self-consistent bands) on 4 vCPUs (Intel Xeon).", "Together these used 32 vCPU-minutes."]}}